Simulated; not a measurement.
{"formula": "CaCePd2P2", "space_group": "P-3m1", "property": "magnetic ground state among collinear orders", "method": {"name": "r²SCAN", "program": "dft", "known_error": "On compounds of Ce, Yb and the actinides in our tests, it told rightly whether a magnet has a net moment or is an antiferromagnet in 29 of 41, and gave moments to 30 of 43 that have no magnetic order. Its competing phases and elements may have used any of our builds. Put on one zero, their energies agreed within 0.13 meV per atom in nine of ten, but about one magnetic run in fifty ended in another state."}, "notes": ["The moments are spins alone, and a site's is that within a sphere whose radius is about 0.4 of its atom's shortest bond.", "r²SCAN leaves the 4f electron of trivalent Ce at the Fermi level, which can make an insulator a metal. A partly filled 4f shell has several states in r²SCAN, and a calculation can end in one that is up to 0.1 eV per atom above the lowest.", "r²SCAN can give a metal moments that are too large, or that the real one lacks, and can choose the wrong order.", "The moment on Ce is the spin alone, without the orbital moment, which opposes the spin and is usually larger."], "caution": "Some of these results are doubtful; see the notes after them.", "values": {"magnetic_order": "antiferromagnetic", "kind_of_order_is_decided_in_this_method": true, "net_moment_μB_per_formula_unit": 0.0, "site_moments_μB": {"Ce": [0.79, -0.79]}, "list_of_orders": [{"order": "the ground state's order (spins opposed in 2/3 of the Ce–Ce pairs at 4.17 Å, 2/3 at 7.23 Å and all at 7.92 Å)", "energy_meV_per_magnetic_atom": -3.8}, {"order": "spins opposed in 2/3 of the Ce–Ce pairs at 4.17 Å, 2/3 at 7.23 Å and none at 7.92 Å", "energy_meV_per_magnetic_atom": -0.3}, {"order": "parallel spins", "energy_meV_per_magnetic_atom": 0}, {"order": "spins opposed in none of the Ce–Ce pairs at 4.17 Å, none at 7.23 Å and all at 7.92 Å", "energy_meV_per_magnetic_atom": 3.6}]}, "structure": {"cell": {"a": 4.171, "c": 7.937}, "sites": [["Ca", "1a", 0, 0, 0], ["Ce", "1b", 0, 0, 0.5], ["Pd", "2d", "1/3", "2/3", 0.2447], ["P", "2d", "1/3", "2/3", 0.7407]], "relaxed_in": "r²SCAN", "starting_structure": "a calculated one from the Alexandria database"}, "ground_state": {"method": "r²SCAN", "program": "dft", "energy_above_hull_meV_per_atom": 0}, "notes_on_the_results": {"notes": ["By their coarse meshes of k-points, the list's energies can be several meV off.", "Spins are opposed in 2/3 of the Ce–Ce pairs at 4.17 Å. The spins form alternating (011) layers, 3.3 Å apart.", "This is the lowest state found from seven collinear starts. The list's distances and energies, per Ce, are from rougher runs with fewer k-points, on the structure relaxed from parallel spins. With the two compared states relaxed and with the full k-points, this state lies 4.9 meV per Ce below parallel spins. The list leaves out further states, from +4.9 up.", "In its magnetic order, a distortion strains the crystal by up to 0.3%, which is averaged out in the structure that is given."]}}